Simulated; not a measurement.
{"formula": "BiInO4", "space_group": "Cmmm", "property": "quasiparticle band gap", "method": {"name": "G₀W₀ from HSE06, without phonons or spin–orbit coupling", "program": "dft", "known_error": "In our tests on nine simple compounds of Tl, Pb or Bi, G₀W₀ from r²SCAN was 0.7 eV too wide on average without spin–orbit coupling, and a start from HSE06 adds about 0.25 eV."}, "notes": ["Spin–orbit coupling on Bi and In can narrow the gap by tenths of an eV or more where their p or d states form a band edge, above all a degenerate one.", "The DFT code gives the quasiparticle levels, and our own scripts extrapolate them in plane waves and k-points and interpolate them onto a denser mesh of k-points."], "caution": "The crystal's structure or ground state is in some doubt; see the notes after the results.", "values": {"band_gap_eV": 1.27, "gap_type": "direct", "valence_top_at": "Γ", "conduction_bottom_at": "Γ", "least_direct_gap_eV": 1.27, "numerical_error_eV": 0.07, "quasiparticle_weight_at_valence_top": 0.74, "quasiparticle_weight_at_conduction_bottom": 0.81, "gap_between_the_same_states_in_HSE06_eV": 0.73, "gap_between_the_same_states_with_bare_exchange_eV": 8.3, "band_gap_with_spin_orbit_eV": null}, "structure": {"cell": {"a": 6.795, "b": 7.052, "c": 3.347}, "sites": [["Bi", "2a", 0, 0, 0], ["In", "2c", 0.5, 0, 0.5], ["O", "4g", 0.303, 0, 0], ["O", "4j", 0, 0.1907, 0.5]], "relaxed_in": "r²SCAN", "starting_structure": "a calculated one from the Open Quantum Materials Database"}, "ground_state": {"method": "r²SCAN", "program": "dft", "energy_above_hull_meV_per_atom": 27, "band_gap_eV": 0.0, "band_gap_with_spin_orbit_eV": 0.0, "magnetic_order": "none"}, "notes_on_the_results": {"notes": ["On 128 k-points, with the screening and the empty bands cut off at 100 eV, G₀W₀'s gap is an unconverged 0.94 eV. Extrapolating the mesh, from 64 and 128 points, changes that by +0.04 eV. Extrapolating the basis, by runs with harder PAW files and cutoffs of up to 260 eV on a coarser mesh, and by a remainder that is fitted to higher cutoffs in small cells, changes it by +0.29 eV. The numerical error is about ±0.07 eV, mostly from the basis.", "The gap with spin–orbit coupling isn't given. The coupling's effect is taken from r²SCAN's band edges, and without a hybrid the crystal has hardly any gap.", "The remaining notes are on the crystal's structure and ground state.", "The ground state's bands, in r²SCAN, touch or overlap only slightly, and that functional can close a real gap."]}, "run_times": {"this_property": ["G₀W₀@HSE06 quasiparticle energies with their ground state, 2 runs (6 atoms, 208 bands, 100 eV screening cutoff): 19 s (16 k-points) and 45 s (64 k-points) on 4 vCPUs (AMD EPYC).", "G₀W₀@HSE06 quasiparticle energies with their ground state, 4 runs (6 atoms): from 13 s (16 k-points, 420 bands, 165 eV screening cutoff) to 30 s (16 k-points, 797 bands, 260 eV screening cutoff) on 16 vCPUs (AMD EPYC), summing to 73 s.", "r²SCAN single point with band energies (6 atoms, 512 k-points, bands at 29 k-points): 7 s on 4 vCPUs (Intel Xeon 6975P-C).", "Together these used 24 vCPU-minutes."]}}